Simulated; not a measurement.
{"formula": "TaTeO5", "space_group": "P1", "property": "spin–orbit splittings at the band edges", "method": {"name": "r²SCAN with spin–orbit coupling", "program": "dft", "known_error": "In our tests on 11 semiconductors with no atom heavier than tellurium, r²SCAN's split-off energies were typically 5% under the measured ones (in Carrier and Wei, arXiv:cond-mat/0403409), while its gaps are usually too narrow, and its spin splittings have had only one test against measurement (Sakano et al., arXiv:1205.3005)."}, "notes": ["The bands, and so the gap, were made self-consistent with spin–orbit coupling, with no atom moved.", "Coordinates of k are in the reciprocal axes of the conventional cell.", "The remaining notes are on the crystal's structure and ground state.", "The gap in r²SCAN is typically 20 to 30% too narrow, by our tests."], "structure": {"cell": {"a": 4.83, "b": 5.51, "c": 7.335, "alpha": 69.7, "beta": 73.77, "gamma": 76.38}, "sites": [["Ta", "1a", 0, 0, 0], ["Ta", "1a", 0.0314, 1.002, 0.5026], ["Te", "1a", 0.4866, 0.5218, 0.7205], ["Te", "1a", 0.5301, 0.506, 0.2197], ["O", "1a", 0.1669, 0.6626, 0.1496], ["O", "1a", 0.1944, 0.8272, 0.7694], ["O", "1a", 0.206, 0.2958, 0.8259], ["O", "1a", 0.3372, 0.2081, 0.3904], ["O", "1a", 0.3469, 0.6736, 0.4727], ["O", "1a", 0.6279, 0.3913, 0.9635], ["O", "1a", 0.6537, 0.8955, 0.0303], ["O", "1a", 0.7609, 0.7517, 0.6135], ["O", "1a", 0.7664, 0.2618, 0.6134], ["O", "1a", 0.9585, 0.0853, 0.2426]], "relaxed_in": "r²SCAN", "starting_structure": "a calculated one from the Alexandria database"}, "values": {"r²SCAN_gap_without_the_coupling_eV": 2.64, "r²SCAN_gap_with_the_coupling_eV": 2.56, "valence_top_at": "near k = (0.4, 0.38, 0.6)", "conduction_bottom_at": "near k = (0.44, 0.35, 0.63)", "valence_spin_splitting_meV": 33, "conduction_spin_splitting_meV": 120}, "ground_state": {"method": "r²SCAN", "program": "dft", "energy_above_hull_meV_per_atom": 64, "magnetic_order": "none"}, "notes_on_the_results": {"notes": ["Without the coupling, neither edge is a threefold level that lies clear of the other bands, so no split-off energy is given.", "Spins at the valence edge: the band's two branches lie 33 meV apart, with their spins roughly along [3 −2 3]. The edge is a valley away from the k-points at which time reversal makes them meet, so it has no linear coefficient. Of such points the band comes nearest to the edge at the zone-boundary point k = (0.5, 0.5, 0.5), 58 meV lower, near which its branches part by 2αk, with α of 0.19 eV Å roughly along [1 −3 −1], 0.08 roughly along [2 3 −3], and next to nothing at right angles to both.", "Spins at the conduction edge: the band's two branches lie 123 meV apart, with their spins roughly along [1 0 0]. The edge is a valley away from the k-points at which time reversal makes them meet, so it has no linear coefficient. Of such points the band comes nearest to the edge at the zone-boundary point k = (0, 0, 0.5), 157 meV higher, near which its branches part by 2αk, with α of 0.20 eV Å roughly along [2 1 3], 0.07 roughly along [3 −1 −1], and next to nothing at right angles to both."]}, "run_times": {"this_property": ["r²SCAN+SOC single point with band energies (14 atoms, 60 k-points, with a search for the band edges over many further k-points): 37 s on 16 vCPUs (AMD EPYC)."]}}